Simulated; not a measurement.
{"formula": "V2AuC", "space_group": "R-3m", "property": "optical response and colour of a metal", "method": {"name": "r²SCAN", "program": "dft", "known_error": "In our tests on 21 metals, its reflectance near 633 nm missed the measured one by 4 percentage points in the median, but by 19 to 28 in copper, TiN and AuAl₂, and in an earlier test by 38 in VN."}, "notes": ["The spectrum is that of independent particles, without local fields or spin–orbit coupling. The free electrons' damping isn't calculated, but taken as 0.1 eV. The transitions between bands are smeared by 0.1 eV, and their lifetimes, which would smooth peaks and dips, are left out.", "A reflectance is a flat surface's at normal incidence, and the colour is that of its mirror reflection in daylight. They and ε are means over polarisations. The film is free-standing and has that mean ε, and the sunlight is AM1.5G. The sphere is far smaller than the wavelength, and a value for a range is a mean over photon energy. The dip is the lowest clear local minimum from 390 to 750 nm, and its place is only rough.", "r²SCAN puts the filled d bands of Au too high, so any transitions from them begin too low, in a true metal by some tenths of an eV.", "The lowest plasmon is taken as the first energy at which ε₁ rises through zero with an ε₂ under 2, or under 5 if that zero is sharp. The strongest peak of energy loss can lie far higher. Over 8 eV ε₁ often grazes zero, so the plasmon can be many eV wide, and another zero could have counted. Its energy hasn't been tested against measurement."], "values": {"unscreened_plasma_energy_of_free_electrons_eV": 4.43, "least_unscreened_plasma_energy_over_polarisations_eV": 3.48, "polarisation_of_plasmon_and_onset": "across c", "lowest_plasmon_eV": 11.96, "interband_onset_eV": null, "reflectance_percent": {"450 nm": 51, "550 nm": 60, "633 nm": 63, "650 nm": 61}, "permittivity_at_633_nm": {"ε1": -3.0, "ε2": 33}, "dip_in_reflectance": {"wavelength_nm": 740, "reflectance_percent": 56}, "interband_ε2": {"0.5 eV": 40, "0.75 eV": 31, "1 eV": 36, "1.25 eV": 34, "1.5 eV": 27, "2 eV": 31, "3 eV": 12, "5 eV": 13}, "plasmonic_quality_−ε1/ε2_at_633_nm": 0.09, "colour_CIELAB": {"L*": 82, "a*": -2, "b*": 9, "C*": 9}, "sunlight_absorbed_by_an_opaque_piece_percent": 40, "daylight_through_a_10_nm_film_percent": 19, "width_of_hyperbolic_range_eV": 0.0, "absorption_of_a_small_sphere_in_water_um2_per_um3": {"400 to 700 nm": 15, "700 to 1350 nm": 4.5}, "mean_interband_ε2_from_800_to_2500_nm": 33}, "structure": {"cell": {"a": 2.943, "c": 19.858}, "sites": [["V", "6c", 0, 0, 0.2201], ["Au", "3a", 0, 0, 0], ["C", "3b", 0, 0, 0.5]], "relaxed_in": "r²SCAN", "starting_structure": "a calculated one from the Alexandria database"}, "ground_state": {"method": "r²SCAN", "program": "dft", "energy_above_hull_meV_per_atom": 17, "magnetic_order": "none"}, "notes_on_the_results": {"notes": ["The free electrons' plasma energy is 4.43 eV (4.8 across c and 3.5 along c). The plasmon is given for light polarised across c, where the crystal conducts best. That polarisation's ε₁ first rises through zero at 1.37 eV, but with an ε₂ of 27 that is too damped to count as a plasmon. The lowest zero that is sharp, or has little loss, is the plasmon at 11.96 eV.", "Up to 8 eV, the mean ε₂ of the transitions between bands has a local peak of 15 at 5.2 eV. For light polarised across c, the ε₂ of the transitions between bands is already over 1 at 0.3 eV, the lowest energy that is looked at, so no onset is given. A clear window, in which it stays under 1 just above the plasmon, is looked for only where the plasmon lies under 5 eV.", "At 633 nm, by axis, ε is −5.8 + 35i across c and 2.6 + 28i along c. Depending on the polarisation, it reflects 65% across c and 57% along c, a contrast of 8 points.", "The absorption of a small sphere of it in water has no strong, clear peak between 0.5 and 5 eV, but rises to 35 μm² per μm³ by 5 eV. The sphere's plasmon needs ε₁ near −3.5 and a small ε₂.", "From 2.84 eV to 3.95 eV, ε₁ is negative for one polarisation and positive for another, and that is the widest of several such stretches. But to count as hyperbolic it has to be larger in size than ε₂ in both, and no such range is 0.05 eV wide. Within that stretch it comes nearest at 3.37 eV, where ε is −3.8 + 12i across c and 3.0 + 9.6i along c."]}, "run_times": {"this_property": ["r²SCAN single point with independent-particle optics (4 atoms, 1,350 k-points, 27 empty bands): 5.6 min on 4 vCPUs (AMD EPYC)."]}}